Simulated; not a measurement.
{"material": "amorphous Fe₇₆B₁₄Co₁₀", "nominal_atomic_percent": {"B": 14.0, "Co": 10.0, "Fe": 76.0}, "how_its_cells_were_made": "The learned potential PET-OMat-S 1.0 cooled 4 melts of about 100 atoms (starting temperature 2500 to 2700 K) at 69 to 76 K/ps, with its pressure corrected to DFT's, to 45% of their starting temperature, and then to 300 K in a few ps. VASP, in r²SCAN at one k-point, with collinear spin from a ferromagnetic start, then relaxed each glass's atoms and volume at 0 K. So fast a quench leaves more disorder than a real glass has, and the composition may really crystallise or unmix.", "cell": "Number 4 of 4. One cell's values scatter about the glass's.", "atoms_in_the_cell": {"B": 14, "Co": 10, "Fe": 76}, "structure": {"method": "A learned potential's quench, relaxed in r²SCAN by VASP.", "cubic_cell_side_angstrom": 10.298, "positions_angstrom": {"B": [[9.32, 7.39, 3.02], [2.56, 8.54, 7.96], [8.18, 3.41, 4.4], [1.8, 2.91, 2.86], [4.97, 6.19, 5.02], [1.48, 5.97, 6.18], [6.95, 8.68, 5.08], [1.07, 0.78, 7.73], [10.13, 0.34, 3.29], [10.04, 8.47, 5.81], [6.99, 4.04, 8.33], [7.93, 7.21, 10.17], [6.36, 9.74, 1.24], [4.94, 0.44, 6.54]], "Co": [[6.65, 0.39, 5.58], [9.41, 0.86, 7.92], [2.09, 3.32, 0.56], [2.45, 0.04, 8.96], [8.36, 1.25, 3.73], [5.22, 3.17, 8.77], [4.5, 0.78, 8.38], [2.93, 9.46, 4.49], [0.88, 4.33, 8.4], [6.78, 5.13, 4.88]], "Fe": [[5.19, 4.93, 6.96], [1.06, 6.74, 2.29], [4.48, 0.93, 4.5], [7.9, 7.61, 8.14], [6.59, 4.31, 2.69], [7.03, 1.53, 7.96], [8.54, 5.45, 9.26], [2.82, 8.51, 2.26], [4.05, 1.94, 0.17], [6.32, 2.44, 4.17], [0.39, 0.27, 5.57], [7.02, 7.09, 3.51], [7.67, 5.49, 7.07], [1.98, 8.28, 10.17], [0.11, 9.09, 1.71], [0.23, 6.66, 4.71], [3.42, 4.74, 9.08], [0.47, 9.01, 7.83], [4.22, 9.46, 0.07], [4.63, 2.43, 6.51], [6.14, 8.16, 10.01], [0.21, 1.72, 1.62], [6.89, 3.3, 6.34], [2.59, 4.32, 6.63], [3.56, 6.57, 6.53], [9.8, 3.81, 0.11], [8.38, 7.09, 5.45], [0.01, 2.57, 4.1], [2.71, 0.5, 6.49], [7.16, 3.68, 0.12], [2.8, 6.66, 4.24], [0.14, 10.2, 9.92], [0.83, 8.77, 3.87], [6.15, 9.43, 7.92], [3.91, 2.66, 2.61], [8.66, 1.83, 5.95], [1.78, 8.08, 6.08], [0.76, 2.1, 9.35], [8.39, 9.39, 6.67], [8.95, 3.28, 8.09], [2.21, 0.45, 0.94], [3.8, 6.61, 0.55], [1.83, 6.61, 8.27], [7.9, 8.27, 1.62], [4.41, 4.11, 4.68], [0.7, 2.56, 6.66], [10.0, 6.71, 7.23], [4.85, 4.25, 0.84], [6.53, 9.89, 3.34], [8.38, 0.3, 1.63], [1.42, 4.56, 4.43], [1.2, 5.63, 0.14], [4.27, 7.51, 8.65], [9.06, 6.06, 1.33], [6.24, 0.77, 10.03], [2.47, 2.4, 4.96], [6.28, 1.79, 1.85], [8.76, 9.16, 4.07], [8.59, 1.74, 10.07], [0.4, 4.29, 2.22], [4.39, 0.16, 2.24], [2.77, 2.44, 8.14], [6.54, 6.1, 1.1], [4.79, 5.93, 2.94], [8.99, 5.22, 3.59], [8.18, 9.5, 9.63], [8.52, 3.06, 2.15], [5.93, 5.74, 9.12], [9.97, 7.6, 9.8], [4.23, 8.87, 6.61], [2.76, 4.86, 2.3], [4.9, 8.28, 4.3], [6.1, 7.28, 6.38], [5.28, 8.11, 1.96], [1.87, 0.78, 3.24], [9.47, 4.46, 5.86]]}}, "density": {"method": "The volume that VASP's r²SCAN gave after the learned potential's quench.", "known_error": "Against 31 measured amorphous metals it was 3% high on average, and its root-mean-square error in a change was 9%.", "g_per_cm3": 7.58}}